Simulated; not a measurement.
{"material": "amorphous P₀.₇Lu₀.₃O₂.₂ on GaN", "family": "amorphous insulators on GaN and silicon carbide", "design": {"channel": "GaN", "host": "P", "guest": "Lu", "share": 0.3, "nitrogen": 0}, "what": "one periodic stack of amorphous P₀.₇Lu₀.₃O₂.₂ and GaN(0001), with two interfaces", "formula": "Ga120Lu11H18N120O88P25", "method": "Quenched from the melt with the learned potential PET-MAD, and partly relaxed in r²SCAN with the channel's inner planes held. The barriers use this stack's line-up, HSE06 edges for the channel, and dielectric-dependent PBE0 edges for the vibrating glass. The channel is two mirrored halves, whose backs are capped with hydrogen and face each other across a gap.", "check_against_measurements": {"summary": "Barriers for holes were compared with 18 photoemission values from three groups, mostly of simple oxides on GaN. A change of insulator within one group's values was 0.63 eV off, against 1.03 eV for predicting no change, but among the metal oxides alone it was hardly better than predicting no change. Barriers for electrons failed the same check (1.6 eV off, no better than no change), and oxynitrides, the interface's own dipole and the other properties are unchecked.", "properties": {"barrier for holes": {"bar": "missed, with an error in a change of 0.63 eV, where 0.5 was allowed and predicting no change gives 1.03", "least_change_taken_as_resolved": "0.65 eV"}}, "failed": {"barrier for electrons": "an error in a change of 1.63 eV, against a bar of 0.50 and 1.60 for predicting no change"}}, "known_limit": "Against 12 measured cases on GaN and SiC, ten of this method's conduction edges were within about 0.8 eV, as often high as low. MgO's was about 3 eV too low, and that of an oxide of Al and Ti 1.5 eV too high. So a change in the barrier for electrons between insulators was no better than predicting none.", "caveats": ["By our own rule, a cell is partly crystallised if its cations' strongest Bragg peak is over half a perfect crystal's. Glassy ones have 0.15 to 0.4 of it, and some lie between.", "The hybrid's gaps of these glasses can miss those of real films by about 2 eV either way. Silica's is 9.9 eV against a measured 8.9 (Afanas'ev and Stesmans, 2000), and MgO's barriers on GaN are 2.3 eV for holes and 0.1 for electrons, against a measured 1.2 and 2.8 (Supardan and colleagues, 2019)."], "quench_ps": 13.8, "partly_crystallised": false, "strongest_bragg_peak_of_the_cations": 0.209, "barriers_ev": {"electrons": 3.708, "holes": 2.304}, "r2scan_gap_at_one_k_point_ev": 1.991, "largest_force_left_ev_angstrom": 0.074, "structure_from_learned_potential": {"lattice_angstrom": [[9.567, 5.524, 0.0], [-9.567, 5.524, 0.0], [0.0, 0.0, 46.583]], "sites_fractional": [["Ga", 0.0029, 0.5073, 0.6032], ["Ga", 0.1588, 0.8301, 0.5997], ["Ga", 0.9992, 0.0015, 0.5981], ["Ga", 0.1579, 0.3319, 0.6025], ["Ga", 0.3351, 0.6661, 0.601], ["Ga", 0.3305, 0.163, 0.601], ["Ga", 0.4896, 0.4805, 0.6065], ["Ga", 0.6637, 0.8321, 0.6013], ["Ga", 0.4965, 0.9961, 0.6004], ["Ga", 0.6731, 0.3358, 0.603], ["Ga", 0.829, 0.6696, 0.6027], ["Ga", 0.8319, 0.1672, 0.6008], ["N", 0.1705, 0.6703, 0.5876], ["N", 0.3278, 0.995, 0.5884], ["N", 0.1669, 0.1705, 0.5879], ["N", 0.3316, 0.4941, 0.5905], ["N", 0.4994, 0.8326, 0.5865], ["N", 0.5016, 0.3284, 0.5888], ["N", 0.6547, 0.6565, 0.5911], ["N", 0.8302, 0.998, 0.5875], ["N", 0.6631, 0.1637, 0.5886], ["N", 0.8386, 0.5094, 0.5887], ["N", 0.9956, 0.8312, 0.5866], ["N", 0.9963, 0.3389, 0.588], ["Ga", 0.1671, 0.6666, 0.546], ["Ga", 0.3328, 0.9994, 0.5461], ["Ga", 0.1674, 0.1682, 0.5461], ["Ga", 0.3339, 0.4988, 0.5475], ["Ga", 0.5, 0.8333, 0.5457], ["Ga", 0.5011, 0.3337, 0.5469], ["Ga", 0.6643, 0.6643, 0.5476], ["Ga", 0.8322, 0.9996, 0.5459], ["Ga", 0.6664, 0.1668, 0.5465], ["Ga", 0.8348, 0.5016, 0.5469], ["Ga", 0.999, 0.8321, 0.5454], ["Ga", 0.9998, 0.3349, 0.5464], ["N", 0.0, 0.5, 0.5328], ["N", 0.1667, 0.8333, 0.5328], ["N", 0.0, 0.0, 0.5328], ["N", 0.1667, 0.3333, 0.5328], ["N", 0.3333, 0.6667, 0.5328], ["N", 0.3333, 0.1667, 0.5328], ["N", 0.5, 0.5, 0.5328], ["N", 0.6667, 0.8333, 0.5328], ["N", 0.5, 0.0, 0.5328], ["N", 0.6667, 0.3333, 0.5328], ["N", 0.8333, 0.6667, 0.5328], ["N", 0.8333, 0.1667, 0.5328], ["Ga", 0.0, 0.5, 0.4908], ["Ga", 0.1667, 0.8333, 0.4908], ["Ga", 0.0, 0.0, 0.4908], ["Ga", 0.1667, 0.3333, 0.4908], ["Ga", 0.3333, 0.6667, 0.4908], ["Ga", 0.3333, 0.1667, 0.4908], ["Ga", 0.5, 0.5, 0.4908], ["Ga", 0.6667, 0.8333, 0.4908], ["Ga", 0.5, 0.0, 0.4908], ["Ga", 0.6667, 0.3333, 0.4908], ["Ga", 0.8333, 0.6667, 0.4908], ["Ga", 0.8333, 0.1667, 0.4908], ["N", 0.1667, 0.6667, 0.4771], ["N", 0.3333, 1.0, 0.4771], ["N", 0.1667, 0.1667, 0.4771], ["N", 0.3333, 0.5, 0.4771], ["N", 0.5, 0.8333, 0.4771], ["N", 0.5, 0.3333, 0.4771], ["N", 0.6667, 0.6667, 0.4771], ["N", 0.8333, 1.0, 0.4771], ["N", 0.6667, 0.1667, 0.4771], ["N", 0.8333, 0.5, 0.4771], ["N", 0.0, 0.8333, 0.4771], ["N", 1.0, 0.3333, 0.4771], ["Ga", 0.1667, 0.6667, 0.4351], ["Ga", 0.3333, 1.0, 0.4351], ["Ga", 0.1667, 0.1667, 0.4351], ["Ga", 0.3333, 0.5, 0.4351], ["Ga", 0.5, 0.8333, 0.4351], ["Ga", 0.5, 0.3333, 0.4351], ["Ga", 0.6667, 0.6667, 0.4351], ["Ga", 0.8333, 1.0, 0.4351], ["Ga", 0.6667, 0.1667, 0.4351], ["Ga", 0.8333, 0.5, 0.4351], ["Ga", 0.0, 0.8333, 0.4351], ["Ga", 1.0, 0.3333, 0.4351], ["N", 0.0, 0.5, 0.4213], ["N", 0.1667, 0.8333, 0.4213], ["N", 0.0, 0.0, 0.4213], ["N", 0.1667, 0.3333, 0.4213], ["N", 0.3333, 0.6667, 0.4213], ["N", 0.3333, 0.1667, 0.4213], ["N", 0.5, 0.5, 0.4213], ["N", 0.6667, 0.8333, 0.4213], ["N", 0.5, 0.0, 0.4213], ["N", 0.6667, 0.3333, 0.4213], ["N", 0.8333, 0.6667, 0.4213], ["N", 0.8333, 0.1667, 0.4213], ["Ga", 0.0, 0.5, 0.3793], ["Ga", 0.1667, 0.8333, 0.3793], ["Ga", 0.0, 0.0, 0.3793], ["Ga", 0.1667, 0.3333, 0.3793], ["Ga", 0.3333, 0.6667, 0.3793], ["Ga", 0.3333, 0.1667, 0.3793], ["Ga", 0.5, 0.5, 0.3793], ["Ga", 0.6667, 0.8333, 0.3793], ["Ga", 0.5, 0.0, 0.3793], ["Ga", 0.6667, 0.3333, 0.3793], ["Ga", 0.8333, 0.6667, 0.3793], ["Ga", 0.8333, 0.1667, 0.3793], ["N", 0.1667, 0.6667, 0.3656], ["N", 0.3333, 1.0, 0.3656], ["N", 0.1667, 0.1667, 0.3656], ["N", 0.3333, 0.5, 0.3656], ["N", 0.5, 0.8333, 0.3656], ["N", 0.5, 0.3333, 0.3656], ["N", 0.6667, 0.6667, 0.3656], ["N", 0.8333, 1.0, 0.3656], ["N", 0.6667, 0.1667, 0.3656], ["N", 0.8333, 0.5, 0.3656], ["N", 0.0, 0.8333, 0.3656], ["N", 1.0, 0.3333, 0.3656], ["H", 0.3333, 1.0, 0.3437], ["H", 0.1667, 0.1667, 0.3437], ["H", 0.3333, 0.5, 0.3437], ["H", 0.5, 0.8333, 0.3437], ["H", 0.6667, 0.6667, 0.3437], ["H", 0.6667, 0.1667, 0.3437], ["H", 0.8333, 0.5, 0.3437], ["H", 0.0, 0.8333, 0.3437], ["H", 1.0, 0.3333, 0.3437], ["Ga", 0.0074, 0.4974, 0.0018], ["Ga", 0.1743, 0.8322, 0.0015], ["Ga", 0.0073, 0.9966, 0.9998], ["Ga", 0.1813, 0.3371, 0.0007], ["Ga", 0.3499, 0.6674, 0.997], ["Ga", 0.338, 0.1689, 0.0021], ["Ga", 0.5132, 0.5177, 0.9947], ["Ga", 0.6597, 0.8178, 0.9991], ["Ga", 0.5054, 0.0012, 0.0014], ["Ga", 0.6645, 0.3294, 0.9988], ["Ga", 0.8454, 0.6642, 0.004], ["Ga", 0.8451, 0.1629, 0.0001], ["N", 0.1749, 0.6666, 0.0134], ["N", 0.3389, 0.0036, 0.0146], ["N", 0.1701, 0.1658, 0.014], ["N", 0.3413, 0.502, 0.0145], ["N", 0.5038, 0.8395, 0.0148], ["N", 0.5023, 0.3383, 0.0119], ["N", 0.6789, 0.6654, 0.015], ["N", 0.834, 0.9888, 0.0119], ["N", 0.6773, 0.1677, 0.0126], ["N", 0.8353, 0.4895, 0.0138], ["N", 0.0097, 0.8345, 0.015], ["N", 0.0092, 0.3299, 0.0139], ["Ga", 0.1691, 0.6669, 0.0553], ["Ga", 0.3341, 0.0005, 0.0563], ["Ga", 0.167, 0.167, 0.056], ["Ga", 0.3354, 0.5014, 0.0553], ["Ga", 0.4998, 0.8333, 0.0558], ["Ga", 0.5008, 0.3361, 0.0547], ["Ga", 0.6665, 0.6659, 0.0558], ["Ga", 0.8324, 0.9969, 0.0549], ["Ga", 0.6683, 0.167, 0.0553], ["Ga", 0.8329, 0.4976, 0.056], ["Ga", 0.0013, 0.8341, 0.0564], ["Ga", 0.0016, 0.3326, 0.0558], ["N", 0.0, 0.5, 0.0695], ["N", 0.1667, 0.8333, 0.0695], ["N", 0.0, 0.0, 0.0695], ["N", 0.1667, 0.3333, 0.0695], ["N", 0.3333, 0.6667, 0.0695], ["N", 0.3333, 0.1667, 0.0695], ["N", 0.5, 0.5, 0.0695], ["N", 0.6667, 0.8333, 0.0695], ["N", 0.5, 0.0, 0.0695], ["N", 0.6667, 0.3333, 0.0695], ["N", 0.8333, 0.6667, 0.0695], ["N", 0.8333, 0.1667, 0.0695], ["Ga", 0.0, 0.5, 0.1115], ["Ga", 0.1667, 0.8333, 0.1115], ["Ga", 0.0, 0.0, 0.1115], ["Ga", 0.1667, 0.3333, 0.1115], ["Ga", 0.3333, 0.6667, 0.1115], ["Ga", 0.3333, 0.1667, 0.1115], ["Ga", 0.5, 0.5, 0.1115], ["Ga", 0.6667, 0.8333, 0.1115], ["Ga", 0.5, 0.0, 0.1115], ["Ga", 0.6667, 0.3333, 0.1115], ["Ga", 0.8333, 0.6667, 0.1115], ["Ga", 0.8333, 0.1667, 0.1115], ["N", 0.1667, 0.6667, 0.1252], ["N", 0.3333, 1.0, 0.1252], ["N", 0.1667, 0.1667, 0.1252], ["N", 0.3333, 0.5, 0.1252], ["N", 0.5, 0.8333, 0.1252], ["N", 0.5, 0.3333, 0.1252], ["N", 0.6667, 0.6667, 0.1252], ["N", 0.8333, 1.0, 0.1252], ["N", 0.6667, 0.1667, 0.1252], ["N", 0.8333, 0.5, 0.1252], ["N", 0.0, 0.8333, 0.1252], ["N", 1.0, 0.3333, 0.1252], ["Ga", 0.1667, 0.6667, 0.1673], ["Ga", 0.3333, 1.0, 0.1673], ["Ga", 0.1667, 0.1667, 0.1673], ["Ga", 0.3333, 0.5, 0.1673], ["Ga", 0.5, 0.8333, 0.1673], ["Ga", 0.5, 0.3333, 0.1673], ["Ga", 0.6667, 0.6667, 0.1673], ["Ga", 0.8333, 1.0, 0.1673], ["Ga", 0.6667, 0.1667, 0.1673], ["Ga", 0.8333, 0.5, 0.1673], ["Ga", 0.0, 0.8333, 0.1673], ["Ga", 1.0, 0.3333, 0.1673], ["N", 0.0, 0.5, 0.181], ["N", 0.1667, 0.8333, 0.181], ["N", 0.0, 0.0, 0.181], ["N", 0.1667, 0.3333, 0.181], ["N", 0.3333, 0.6667, 0.181], ["N", 0.3333, 0.1667, 0.181], ["N", 0.5, 0.5, 0.181], ["N", 0.6667, 0.8333, 0.181], ["N", 0.5, 0.0, 0.181], ["N", 0.6667, 0.3333, 0.181], ["N", 0.8333, 0.6667, 0.181], ["N", 0.8333, 0.1667, 0.181], ["Ga", 0.0, 0.5, 0.223], ["Ga", 0.1667, 0.8333, 0.223], ["Ga", 0.0, 0.0, 0.223], ["Ga", 0.1667, 0.3333, 0.223], ["Ga", 0.3333, 0.6667, 0.223], ["Ga", 0.3333, 0.1667, 0.223], ["Ga", 0.5, 0.5, 0.223], ["Ga", 0.6667, 0.8333, 0.223], ["Ga", 0.5, 0.0, 0.223], ["Ga", 0.6667, 0.3333, 0.223], ["Ga", 0.8333, 0.6667, 0.223], ["Ga", 0.8333, 0.1667, 0.223], ["N", 0.1667, 0.6667, 0.2368], ["N", 0.3333, 1.0, 0.2368], ["N", 0.1667, 0.1667, 0.2368], ["N", 0.3333, 0.5, 0.2368], ["N", 0.5, 0.8333, 0.2368], ["N", 0.5, 0.3333, 0.2368], ["N", 0.6667, 0.6667, 0.2368], ["N", 0.8333, 1.0, 0.2368], ["N", 0.6667, 0.1667, 0.2368], ["N", 0.8333, 0.5, 0.2368], ["N", 0.0, 0.8333, 0.2368], ["N", 1.0, 0.3333, 0.2368], ["H", 0.3333, 1.0, 0.2587], ["H", 0.1667, 0.1667, 0.2587], ["H", 0.3333, 0.5, 0.2587], ["H", 0.5, 0.8333, 0.2587], ["H", 0.6667, 0.6667, 0.2587], ["H", 0.6667, 0.1667, 0.2587], ["H", 0.8333, 0.5, 0.2587], ["H", 0.0, 0.8333, 0.2587], ["H", 1.0, 0.3333, 0.2587], ["P", 0.7441, 0.065, 0.7245], ["O", 0.3213, 0.4327, 0.7416], ["O", 0.4116, 0.7605, 0.8962], ["O", 0.168, 0.9702, 0.9158], ["O", 0.2559, 0.0808, 0.8559], ["P", 0.1453, 0.0312, 0.783], ["O", 0.6893, 0.0717, 0.7544], ["P", 0.3797, 0.7118, 0.8655], ["O", 0.695, 0.8111, 0.8941], ["O", 0.835, 0.7318, 0.6415], ["P", 0.7086, 0.5546, 0.7332], ["P", 0.3396, 0.1596, 0.8301], ["O", 0.696, 0.4684, 0.708], ["O", 0.2433, 0.2666, 0.915], ["O", 0.0849, 0.8055, 0.6433], ["O", 0.5117, 0.6847, 0.9749], ["P", 0.0295, 0.2816, 0.8434], ["O", 0.3871, 0.6885, 0.6393], ["O", 0.9237, 0.9625, 0.8678], ["O", 0.2861, 0.2401, 0.6844], ["O", 0.6498, 0.528, 0.8708], ["O", 0.4185, 0.521, 0.9237], ["O", 0.9613, 0.3076, 0.7755], ["O", 0.7444, 0.7714, 0.95], ["O", 0.4011, 0.951, 0.7372], ["O", 0.6892, 0.1226, 0.7016], ["O", 0.5019, 0.2202, 0.6773], ["P", 0.8048, 0.9551, 0.8853], ["P", 0.7233, 0.3707, 0.813], ["P", 0.753, 0.6394, 0.9487], ["O", 0.5698, 0.4848, 0.7508], ["O", 0.6662, 0.2741, 0.7873], ["O", 0.71, 0.5008, 0.8117], ["Lu", 0.0335, 0.5511, 0.8767], ["O", 0.4079, 0.0855, 0.8161], ["O", 0.8977, 0.1143, 0.7291], ["Lu", 0.0961, 0.0985, 0.7076], ["O", 0.8823, 0.6588, 0.9648], ["O", 0.9965, 0.1465, 0.6774], ["P", 0.2533, 0.9301, 0.7395], ["O", 0.9165, 0.6547, 0.8706], ["Lu", 0.4166, 0.987, 0.687], ["O", 0.915, 0.1569, 0.9631], ["P", 0.4979, 0.1284, 0.9461], ["O", 0.903, 0.4584, 0.8084], ["Lu", 0.7021, 0.2061, 0.8835], ["O", 0.2779, 0.65, 0.9573], ["O", 0.2338, 0.995, 0.7122], ["O", 0.0848, 0.0195, 0.9623], ["P", 0.1409, 0.5507, 0.9423], ["O", 0.2744, 0.0361, 0.7656], ["P", 0.823, 0.0992, 0.9363], ["O", 0.4792, 0.9973, 0.9613], ["P", 0.5555, 0.8525, 0.8167], ["O", 0.4273, 0.314, 0.8334], ["O", 0.8303, 0.5921, 0.7527], ["P", 0.6749, 0.7894, 0.7409], ["O", 0.9446, 0.1593, 0.8237], ["O", 0.3244, 0.1346, 0.64], ["O", 0.5166, 0.1306, 0.9142], ["O", 0.0689, 0.0735, 0.7618], ["Lu", 0.7761, 0.3677, 0.68], ["O", 0.6833, 0.9721, 0.9428], ["O", 0.1213, 0.3313, 0.6408], ["O", 0.1841, 0.8567, 0.9616], ["P", 0.5022, 0.8284, 0.6515], ["P", 0.0883, 0.675, 0.6638], ["O", 0.2301, 0.6721, 0.8572], ["Lu", 0.5427, 0.7497, 0.9295], ["O", 0.7796, 0.6205, 0.9164], ["O", 0.476, 0.9523, 0.6403], ["O", 0.6205, 0.7614, 0.8186], ["O", 0.9486, 0.3308, 0.8624], ["O", 0.6073, 0.2616, 0.9607], ["P", 0.4446, 0.5165, 0.7593], ["O", 0.2202, 0.1457, 0.8058], ["O", 0.4106, 0.5976, 0.857], ["P", 0.7797, 0.5558, 0.8863], ["O", 0.4605, 0.3967, 0.6454], ["P", 0.2841, 0.3951, 0.9325], ["O", 0.856, 0.17, 0.6393], ["O", 0.7957, 0.4279, 0.893], ["O", 0.1054, 0.4153, 0.8206], ["O", 0.1338, 0.7903, 0.7476], ["P", 0.3961, 0.2563, 0.6627], ["Lu", 0.9912, 0.6766, 0.7821], ["O", 0.0906, 0.5828, 0.6394], ["O", 0.141, 0.2721, 0.8594], ["O", 0.7705, 0.8604, 0.7654], ["O", 0.4462, 0.8267, 0.7936], ["O", 0.622, 0.5116, 0.9609], ["Lu", 0.8656, 0.083, 0.782], ["O", 0.0174, 0.9884, 0.6367], ["Lu", 0.1263, 0.0992, 0.8865], ["O", 0.0567, 0.8874, 0.7956], ["O", 0.6451, 0.8573, 0.6404], ["O", 0.7225, 0.7002, 0.7224], ["O", 0.1051, 0.6152, 0.9177], ["O", 0.8148, 0.216, 0.9213], ["P", 0.9855, 0.2529, 0.6591], ["O", 0.0172, 0.4774, 0.9626], ["O", 0.278, 0.3614, 0.9649], ["O", 0.5205, 0.6834, 0.7486], ["P", 0.9704, 0.8545, 0.6536], ["O", 0.9547, 0.6011, 0.6803], ["O", 0.344, 0.1201, 0.955], ["P", 0.0241, 0.4323, 0.7947], ["O", 0.7423, 0.0408, 0.8739], ["O", 0.7343, 0.3651, 0.6388], ["Lu", 0.5418, 0.5414, 0.8336], ["O", 0.9828, 0.8866, 0.685], ["O", 0.9009, 0.047, 0.914], ["Lu", 0.5186, 0.0465, 0.7831], ["O", 0.2236, 0.7675, 0.679], ["O", 0.4406, 0.5142, 0.791], ["O", 0.6942, 0.293, 0.8409], ["O", 0.4925, 0.8412, 0.6833], ["O", 0.4836, 0.8491, 0.8466], ["O", 0.6752, 0.8953, 0.7189], ["O", 0.9601, 0.3519, 0.6771], ["P", 0.1842, 0.9811, 0.9476], ["O", 0.6675, 0.0084, 0.8103], ["O", 0.1585, 0.4288, 0.9275], ["O", 0.1124, 0.5732, 0.781]]}, "structure_after_r2scan": {"lattice_angstrom": [[9.567, 5.524, 0.0], [-9.567, 5.524, 0.0], [0.0, 0.0, 46.583]], "sites_fractional": [["Ga", 0.0013, 0.507, 0.6036], ["Ga", 0.1574, 0.8295, 0.6002], ["Ga", 0.9982, 0.0009, 0.5985], ["Ga", 0.1563, 0.3318, 0.6029], ["Ga", 0.3338, 0.6652, 0.6008], ["Ga", 0.3295, 0.1631, 0.6012], ["Ga", 0.4885, 0.4804, 0.6067], ["Ga", 0.6623, 0.8318, 0.6018], ["Ga", 0.4952, 0.9959, 0.6006], ["Ga", 0.672, 0.3362, 0.6031], ["Ga", 0.8272, 0.6692, 0.603], ["Ga", 0.8309, 0.1672, 0.6011], ["N", 0.1694, 0.67, 0.5878], ["N", 0.3266, 0.9949, 0.5885], ["N", 0.1655, 0.1703, 0.5882], ["N", 0.3302, 0.4934, 0.5904], ["N", 0.4985, 0.8325, 0.5866], ["N", 0.5002, 0.3282, 0.5888], ["N", 0.6537, 0.6568, 0.5911], ["N", 0.8291, 0.9978, 0.5878], ["N", 0.6622, 0.1637, 0.5887], ["N", 0.8377, 0.5095, 0.5887], ["N", 0.9945, 0.8308, 0.5868], ["N", 0.995, 0.3387, 0.588], ["Ga", 0.1669, 0.6667, 0.5462], ["Ga", 0.3325, 0.9993, 0.5463], ["Ga", 0.1672, 0.1683, 0.5463], ["Ga", 0.3337, 0.4985, 0.5475], ["Ga", 0.5, 0.8334, 0.5457], ["Ga", 0.5009, 0.3337, 0.547], ["Ga", 0.6641, 0.6643, 0.5477], ["Ga", 0.832, 0.9997, 0.5461], ["Ga", 0.6662, 0.1668, 0.5467], ["Ga", 0.8348, 0.5019, 0.547], ["Ga", 0.9988, 0.832, 0.5456], ["Ga", 0.9996, 0.3348, 0.5465], ["N", 0.0, 0.5, 0.5328], ["N", 0.1667, 0.8333, 0.5328], ["N", 0.0, 0.0, 0.5328], ["N", 0.1667, 0.3333, 0.5328], ["N", 0.3333, 0.6667, 0.5328], ["N", 0.3333, 0.1667, 0.5328], ["N", 0.5, 0.5, 0.5328], ["N", 0.6667, 0.8333, 0.5328], ["N", 0.5, 0.0, 0.5328], ["N", 0.6667, 0.3333, 0.5328], ["N", 0.8333, 0.6667, 0.5328], ["N", 0.8333, 0.1667, 0.5328], ["Ga", 0.0, 0.5, 0.4908], ["Ga", 0.1667, 0.8333, 0.4908], ["Ga", 0.0, 0.0, 0.4908], ["Ga", 0.1667, 0.3333, 0.4908], ["Ga", 0.3333, 0.6667, 0.4908], ["Ga", 0.3333, 0.1667, 0.4908], ["Ga", 0.5, 0.5, 0.4908], ["Ga", 0.6667, 0.8333, 0.4908], ["Ga", 0.5, 0.0, 0.4908], ["Ga", 0.6667, 0.3333, 0.4908], ["Ga", 0.8333, 0.6667, 0.4908], ["Ga", 0.8333, 0.1667, 0.4908], ["N", 0.1667, 0.6667, 0.4771], ["N", 0.3333, 1.0, 0.4771], ["N", 0.1667, 0.1667, 0.4771], ["N", 0.3333, 0.5, 0.4771], ["N", 0.5, 0.8333, 0.4771], ["N", 0.5, 0.3333, 0.4771], ["N", 0.6667, 0.6667, 0.4771], ["N", 0.8333, 1.0, 0.4771], ["N", 0.6667, 0.1667, 0.4771], ["N", 0.8333, 0.5, 0.4771], ["N", 0.0, 0.8333, 0.4771], ["N", 1.0, 0.3333, 0.4771], ["Ga", 0.1667, 0.6667, 0.4351], ["Ga", 0.3333, 1.0, 0.4351], ["Ga", 0.1667, 0.1667, 0.4351], ["Ga", 0.3333, 0.5, 0.4351], ["Ga", 0.5, 0.8333, 0.4351], ["Ga", 0.5, 0.3333, 0.4351], ["Ga", 0.6667, 0.6667, 0.4351], ["Ga", 0.8333, 1.0, 0.4351], ["Ga", 0.6667, 0.1667, 0.4351], ["Ga", 0.8333, 0.5, 0.4351], ["Ga", 0.0, 0.8333, 0.4351], ["Ga", 1.0, 0.3333, 0.4351], ["N", 0.0, 0.5, 0.4213], ["N", 0.1667, 0.8333, 0.4213], ["N", 0.0, 0.0, 0.4213], ["N", 0.1667, 0.3333, 0.4213], ["N", 0.3333, 0.6667, 0.4213], ["N", 0.3333, 0.1667, 0.4213], ["N", 0.5, 0.5, 0.4213], ["N", 0.6667, 0.8333, 0.4213], ["N", 0.5, 0.0, 0.4213], ["N", 0.6667, 0.3333, 0.4213], ["N", 0.8333, 0.6667, 0.4213], ["N", 0.8333, 0.1667, 0.4213], ["Ga", 0.0, 0.5, 0.3793], ["Ga", 0.1667, 0.8333, 0.3793], ["Ga", 0.0, 0.0, 0.3793], ["Ga", 0.1667, 0.3333, 0.3793], ["Ga", 0.3333, 0.6667, 0.3793], ["Ga", 0.3333, 0.1667, 0.3793], ["Ga", 0.5, 0.5, 0.3793], ["Ga", 0.6667, 0.8333, 0.3793], ["Ga", 0.5, 0.0, 0.3793], ["Ga", 0.6667, 0.3333, 0.3793], ["Ga", 0.8333, 0.6667, 0.3793], ["Ga", 0.8333, 0.1667, 0.3793], ["N", 0.1667, 0.6667, 0.3656], ["N", 0.3333, 1.0, 0.3656], ["N", 0.1667, 0.1667, 0.3656], ["N", 0.3333, 0.5, 0.3656], ["N", 0.5, 0.8333, 0.3656], ["N", 0.5, 0.3333, 0.3656], ["N", 0.6667, 0.6667, 0.3656], ["N", 0.8333, 1.0, 0.3656], ["N", 0.6667, 0.1667, 0.3656], ["N", 0.8333, 0.5, 0.3656], ["N", 0.0, 0.8333, 0.3656], ["N", 1.0, 0.3333, 0.3656], ["H", 0.3333, 1.0, 0.3437], ["H", 0.1667, 0.1667, 0.3437], ["H", 0.3333, 0.5, 0.3437], ["H", 0.5, 0.8333, 0.3437], ["H", 0.6667, 0.6667, 0.3437], ["H", 0.6667, 0.1667, 0.3437], ["H", 0.8333, 0.5, 0.3437], ["H", 0.0, 0.8333, 0.3437], ["H", 1.0, 0.3333, 0.3437], ["Ga", 0.005, 0.499, 0.002], ["Ga", 0.172, 0.8347, 0.0016], ["Ga", 0.0037, 0.9981, 0.0004], ["Ga", 0.1767, 0.3379, 0.0008], ["Ga", 0.3461, 0.6688, 0.9973], ["Ga", 0.3352, 0.1705, 0.002], ["Ga", 0.5093, 0.5196, 0.9955], ["Ga", 0.6571, 0.8195, 0.998], ["Ga", 0.5024, 0.003, 0.0012], ["Ga", 0.6613, 0.3313, 0.9991], ["Ga", 0.8423, 0.666, 0.0034], ["Ga", 0.8416, 0.1648, 0.0003], ["N", 0.173, 0.6687, 0.0134], ["N", 0.3365, 0.0053, 0.0147], ["N", 0.1679, 0.1674, 0.0141], ["N", 0.3376, 0.5022, 0.0146], ["N", 0.5022, 0.8421, 0.0147], ["N", 0.4995, 0.3395, 0.0124], ["N", 0.6767, 0.6681, 0.0149], ["N", 0.8315, 0.9911, 0.012], ["N", 0.6742, 0.1694, 0.0126], ["N", 0.8333, 0.4919, 0.0136], ["N", 0.0067, 0.8352, 0.015], ["N", 0.0062, 0.3315, 0.0141], ["Ga", 0.169, 0.6674, 0.0553], ["Ga", 0.3339, 0.0007, 0.0562], ["Ga", 0.167, 0.1673, 0.056], ["Ga", 0.3349, 0.5013, 0.0554], ["Ga", 0.4998, 0.8338, 0.0556], ["Ga", 0.5001, 0.336, 0.0548], ["Ga", 0.6664, 0.6665, 0.0557], ["Ga", 0.8317, 0.997, 0.0548], ["Ga", 0.6678, 0.167, 0.0552], ["Ga", 0.8326, 0.498, 0.0558], ["Ga", 0.0008, 0.8339, 0.0564], ["Ga", 0.0014, 0.3329, 0.0559], ["N", 0.0, 0.5, 0.0695], ["N", 0.1667, 0.8333, 0.0695], ["N", 0.0, 0.0, 0.0695], ["N", 0.1667, 0.3333, 0.0695], ["N", 0.3333, 0.6667, 0.0695], ["N", 0.3333, 0.1667, 0.0695], ["N", 0.5, 0.5, 0.0695], ["N", 0.6667, 0.8333, 0.0695], ["N", 0.5, 0.0, 0.0695], ["N", 0.6667, 0.3333, 0.0695], ["N", 0.8333, 0.6667, 0.0695], ["N", 0.8333, 0.1667, 0.0695], ["Ga", 0.0, 0.5, 0.1115], ["Ga", 0.1667, 0.8333, 0.1115], ["Ga", 0.0, 0.0, 0.1115], ["Ga", 0.1667, 0.3333, 0.1115], ["Ga", 0.3333, 0.6667, 0.1115], ["Ga", 0.3333, 0.1667, 0.1115], ["Ga", 0.5, 0.5, 0.1115], ["Ga", 0.6667, 0.8333, 0.1115], ["Ga", 0.5, 0.0, 0.1115], ["Ga", 0.6667, 0.3333, 0.1115], ["Ga", 0.8333, 0.6667, 0.1115], ["Ga", 0.8333, 0.1667, 0.1115], ["N", 0.1667, 0.6667, 0.1252], ["N", 0.3333, 1.0, 0.1252], ["N", 0.1667, 0.1667, 0.1252], ["N", 0.3333, 0.5, 0.1252], ["N", 0.5, 0.8333, 0.1252], ["N", 0.5, 0.3333, 0.1252], ["N", 0.6667, 0.6667, 0.1252], ["N", 0.8333, 1.0, 0.1252], ["N", 0.6667, 0.1667, 0.1252], ["N", 0.8333, 0.5, 0.1252], ["N", 0.0, 0.8333, 0.1252], ["N", 1.0, 0.3333, 0.1252], ["Ga", 0.1667, 0.6667, 0.1673], ["Ga", 0.3333, 1.0, 0.1673], ["Ga", 0.1667, 0.1667, 0.1673], ["Ga", 0.3333, 0.5, 0.1673], ["Ga", 0.5, 0.8333, 0.1673], ["Ga", 0.5, 0.3333, 0.1673], ["Ga", 0.6667, 0.6667, 0.1673], ["Ga", 0.8333, 1.0, 0.1673], ["Ga", 0.6667, 0.1667, 0.1673], ["Ga", 0.8333, 0.5, 0.1673], ["Ga", 0.0, 0.8333, 0.1673], ["Ga", 1.0, 0.3333, 0.1673], ["N", 0.0, 0.5, 0.181], ["N", 0.1667, 0.8333, 0.181], ["N", 0.0, 0.0, 0.181], ["N", 0.1667, 0.3333, 0.181], ["N", 0.3333, 0.6667, 0.181], ["N", 0.3333, 0.1667, 0.181], ["N", 0.5, 0.5, 0.181], ["N", 0.6667, 0.8333, 0.181], ["N", 0.5, 0.0, 0.181], ["N", 0.6667, 0.3333, 0.181], ["N", 0.8333, 0.6667, 0.181], ["N", 0.8333, 0.1667, 0.181], ["Ga", 0.0, 0.5, 0.223], ["Ga", 0.1667, 0.8333, 0.223], ["Ga", 0.0, 0.0, 0.223], ["Ga", 0.1667, 0.3333, 0.223], ["Ga", 0.3333, 0.6667, 0.223], ["Ga", 0.3333, 0.1667, 0.223], ["Ga", 0.5, 0.5, 0.223], ["Ga", 0.6667, 0.8333, 0.223], ["Ga", 0.5, 0.0, 0.223], ["Ga", 0.6667, 0.3333, 0.223], ["Ga", 0.8333, 0.6667, 0.223], ["Ga", 0.8333, 0.1667, 0.223], ["N", 0.1667, 0.6667, 0.2368], ["N", 0.3333, 1.0, 0.2368], ["N", 0.1667, 0.1667, 0.2368], ["N", 0.3333, 0.5, 0.2368], ["N", 0.5, 0.8333, 0.2368], ["N", 0.5, 0.3333, 0.2368], ["N", 0.6667, 0.6667, 0.2368], ["N", 0.8333, 1.0, 0.2368], ["N", 0.6667, 0.1667, 0.2368], ["N", 0.8333, 0.5, 0.2368], ["N", 0.0, 0.8333, 0.2368], ["N", 1.0, 0.3333, 0.2368], ["H", 0.3333, 1.0, 0.2587], ["H", 0.1667, 0.1667, 0.2587], ["H", 0.3333, 0.5, 0.2587], ["H", 0.5, 0.8333, 0.2587], ["H", 0.6667, 0.6667, 0.2587], ["H", 0.6667, 0.1667, 0.2587], ["H", 0.8333, 0.5, 0.2587], ["H", 0.0, 0.8333, 0.2587], ["H", 1.0, 0.3333, 0.2587], ["P", 0.7296, 0.0566, 0.7247], ["O", 0.3103, 0.4131, 0.7396], ["O", 0.3943, 0.7561, 0.8957], ["O", 0.1593, 0.9758, 0.9161], ["O", 0.2404, 0.0754, 0.8564], ["P", 0.1345, 0.0282, 0.7837], ["O", 0.6792, 0.0718, 0.7544], ["P", 0.3608, 0.7068, 0.8651], ["O", 0.6794, 0.8154, 0.895], ["O", 0.8292, 0.731, 0.6417], ["P", 0.6966, 0.5496, 0.7334], ["P", 0.3259, 0.1547, 0.8308], ["O", 0.6833, 0.4631, 0.7081], ["O", 0.2265, 0.2689, 0.9145], ["O", 0.0781, 0.8047, 0.6442], ["O", 0.5023, 0.6833, 0.9751], ["P", 0.0124, 0.2807, 0.8434], ["O", 0.3809, 0.6864, 0.6393], ["O", 0.906, 0.9641, 0.8681], ["O", 0.2828, 0.2407, 0.6843], ["O", 0.6342, 0.5316, 0.8704], ["O", 0.4088, 0.5215, 0.9238], ["O", 0.9432, 0.3005, 0.7754], ["O", 0.734, 0.7746, 0.9514], ["O", 0.3922, 0.9527, 0.7373], ["O", 0.6745, 0.1127, 0.7015], ["O", 0.4976, 0.2191, 0.6775], ["P", 0.7879, 0.9586, 0.8855], ["P", 0.7103, 0.3728, 0.8123], ["P", 0.7417, 0.6422, 0.9489], ["O", 0.561, 0.4783, 0.7519], ["O", 0.6514, 0.275, 0.7869], ["O", 0.6971, 0.5027, 0.8113], ["Lu", 0.0162, 0.5517, 0.8776], ["O", 0.3945, 0.0813, 0.8166], ["O", 0.8825, 0.1019, 0.7286], ["Lu", 0.0916, 0.1028, 0.7085], ["O", 0.873, 0.6607, 0.9639], ["O", 0.9952, 0.1489, 0.6773], ["P", 0.2444, 0.9316, 0.7393], ["O", 0.9012, 0.6583, 0.8712], ["Lu", 0.4138, 0.9872, 0.6873], ["O", 0.9045, 0.1653, 0.9627], ["P", 0.4863, 0.1323, 0.9465], ["O", 0.889, 0.4572, 0.8077], ["Lu", 0.6843, 0.2092, 0.8833], ["O", 0.2738, 0.6591, 0.9565], ["O", 0.2265, 0.997, 0.712], ["O", 0.0718, 0.0201, 0.9625], ["P", 0.1351, 0.561, 0.9417], ["O", 0.2638, 0.0377, 0.7654], ["P", 0.8068, 0.1017, 0.9369], ["O", 0.4685, 0.0011, 0.9613], ["P", 0.5331, 0.8466, 0.8156], ["O", 0.415, 0.3084, 0.8348], ["O", 0.8209, 0.589, 0.7522], ["P", 0.6553, 0.7787, 0.7417], ["O", 0.9229, 0.1571, 0.8244], ["O", 0.3209, 0.1339, 0.6401], ["O", 0.5, 0.1355, 0.9145], ["O", 0.0529, 0.0677, 0.7632], ["Lu", 0.7693, 0.367, 0.6804], ["O", 0.6721, 0.9724, 0.9454], ["O", 0.1164, 0.335, 0.641], ["O", 0.174, 0.8603, 0.9618], ["P", 0.496, 0.8258, 0.6515], ["P", 0.0818, 0.6751, 0.6645], ["O", 0.2108, 0.6682, 0.8571], ["Lu", 0.5256, 0.7496, 0.9298], ["O", 0.7601, 0.6235, 0.9162], ["O", 0.4718, 0.9509, 0.6403], ["O", 0.5933, 0.7513, 0.8169], ["O", 0.9342, 0.3316, 0.863], ["O", 0.5962, 0.2639, 0.9613], ["P", 0.4275, 0.5004, 0.7585], ["O", 0.2085, 0.1432, 0.8063], ["O", 0.3893, 0.591, 0.8567], ["P", 0.7629, 0.5594, 0.8862], ["O", 0.4581, 0.3963, 0.6456], ["P", 0.2704, 0.3987, 0.9317], ["O", 0.8514, 0.1717, 0.6398], ["O", 0.7778, 0.4311, 0.8935], ["O", 0.0876, 0.4115, 0.8203], ["O", 0.1254, 0.7922, 0.7474], ["P", 0.3921, 0.2556, 0.6627], ["Lu", 0.9818, 0.6748, 0.7817], ["O", 0.0832, 0.5831, 0.6398], ["O", 0.1245, 0.27, 0.859], ["O", 0.7508, 0.8505, 0.7662], ["O", 0.4251, 0.8259, 0.7928], ["O", 0.6133, 0.5136, 0.9615], ["Lu", 0.8483, 0.0761, 0.7829], ["O", 0.0118, 0.9879, 0.6372], ["Lu", 0.1109, 0.0993, 0.8863], ["O", 0.0516, 0.8842, 0.7964], ["O", 0.6393, 0.8537, 0.6408], ["O", 0.7062, 0.6932, 0.7228], ["O", 0.0926, 0.6254, 0.9182], ["O", 0.7898, 0.2136, 0.922], ["P", 0.9815, 0.2546, 0.6594], ["O", 0.0158, 0.484, 0.9629], ["O", 0.2595, 0.3652, 0.9641], ["O", 0.5015, 0.669, 0.749], ["P", 0.9637, 0.8541, 0.6541], ["O", 0.9488, 0.6003, 0.6812], ["O", 0.3326, 0.1236, 0.9561], ["P", 0.0078, 0.4271, 0.794], ["O", 0.7236, 0.0422, 0.874], ["O", 0.731, 0.3687, 0.6389], ["Lu", 0.5209, 0.5354, 0.8328], ["O", 0.9733, 0.8859, 0.6855], ["O", 0.8834, 0.0513, 0.9141], ["Lu", 0.5059, 0.0484, 0.7827], ["O", 0.2171, 0.767, 0.6797], ["O", 0.4139, 0.4937, 0.7902], ["O", 0.6823, 0.2962, 0.8403], ["O", 0.484, 0.8365, 0.6831], ["O", 0.4635, 0.8429, 0.8458], ["O", 0.6538, 0.8858, 0.7204], ["O", 0.9546, 0.3507, 0.6781], ["P", 0.1729, 0.9839, 0.9479], ["O", 0.6491, 0.0017, 0.8099], ["O", 0.1518, 0.4417, 0.9255], ["O", 0.0985, 0.5665, 0.78]]}, "definitions": "The barrier for holes is the channel's valence edge less the insulator's, and that for electrons is the insulator's conduction edge less the channel's. By our own rule, the glass's valence edge passes over one filled level for every 20 anions, which in oxides usually puts it 0.2 to 0.7 eV under the highest, and with nitrogen can put it further. Its conduction edge passes over up to as many empty levels that are spread over fewer than ten atoms.", "run_times": ["r²SCAN and HSE06 on the channel's crystal (4 atoms): 11 s on 16 vCPUs (Intel Xeon).", "melt, quench and vibrations of the glass with PET-MAD, 6 runs (109 atoms): 2,898 to 3,067 s each on 4 vCPUs (AMD EPYC).", "r²SCAN relaxation of the glass in the DFT code, 6 runs (109 atoms): 310 to 985 s each on 16 vCPUs (Intel Xeon).", "levels of the glass in the DFT code, once with HSE06 and twice with dielectric-dependent PBE0, 6 runs (109 atoms): 480 to 812 s each on 16 vCPUs (Intel Xeon).", "melt and quench of the insulator on the channel with PET-MAD, 10 runs (292 atoms): 722 to 2,071 s each on 16 vCPUs (AMD EPYC, Intel Xeon).", "r²SCAN relaxation of the stack in the DFT code, 10 runs (382 atoms): 522 to 1,397 s each on 16 vCPUs (Intel Xeon)."]}